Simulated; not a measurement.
{"formula": "Cs4KMg3F12", "space_group": "Im-3m", "property": "relaxed structure and formation energy", "method": {"name": "r²SCAN", "program": "dft", "known_error": "On oxides and halides in our tests, it missed measured formation enthalpies by 0.07 eV per atom and volumes by 1% on average. Its competing phases and elements may have used any of our builds. Put on one zero, their energies agreed within 0.13 meV per atom in nine of ten, but about one magnetic run in fifty ended in another state."}, "notes": ["A learned potential took the relaxation's first steps, and DFT finished it. No distortion of lower symmetry was looked for, except any that an order of spins or orbitals brings, so the crystal may be unstable against one.", "The hull is built from a list of measured and predicted phases of these elements, in the same method. Most of those were relaxed by a learned potential and then loosely by DFT, which in a few left the potential's cell as it was.", "The states at the Fermi level are averaged over about 0.1 eV.", "A label such as F1 counts that element's sites, in the structure's order.", "The formation energy is relative to bcc Cs, bcc K, hcp Mg and F₂ molecules.", "Our list of phases has no other structure of this formula, so none was compared.", "Without a U, r²SCAN can turn an insulating oxide or halide with moments into a metal.", "r²SCAN can give a metal moments that are too large, or that the real one lacks, and can choose the wrong order."], "caution": "Some of these results are doubtful; see the notes after them.", "structure": {"cell": {"a": 8.73}, "sites": [["Cs", "8c", 0.25, 0.25, 0.25], ["K", "2a", 0, 0, 0], ["Mg", "6b", 0, 0.5, 0.5], ["F", "12d", 0.25, 0, 0.5], ["F", "12e", 0.2848, 0, 0]], "relaxed_in": "r²SCAN", "before_relaxation": {"source": "a calculated one from the Alexandria database", "space_group": "Im-3m", "cell": {"a": 8.882}, "sites": [["Cs", "8c", 0.25, 0.25, 0.25], ["K", "2a", 0, 0, 0], ["Mg", "6b", 0, 0.5, 0.5], ["F", "12d", 0.25, 0, 0.5], ["F", "12e", 0.2856, 0, 0]]}}, "values": {"formation_energy_eV_per_atom": -3.181, "energy_above_hull_meV_per_atom": 71, "cohesive_energy_eV_per_atom": 4.14, "band_gap_eV": 0.0, "states_at_fermi_level_per_eV_per_atom": 0.89, "unenhanced_sommerfeld_coefficient_mJ_per_K2_per_mol_of_atoms": 2.1, "density_g_per_cm3": 4.35, "volume_Å3_per_atom": 16.64, "magnetic_order": "ferromagnetic", "kind_of_order_is_decided_in_this_method": false, "net_moment_μB_per_formula_unit": 1.0, "dimensions_of_bonding": 3, "is_polar": false, "nearest_neighbours_Å": {"Mg–F": 1.88, "K–F": 2.49, "Cs–F": 3.09}, "neighbours": {"Cs": "12 F (6 at 3.09 and 6 at 3.10 Å) [CsF₁₂ cuboctahedron]", "K": "6 F at 2.49 Å [KF₆ octahedron]", "Mg": "6 F (2 at 1.88 and 4 at 2.18 Å, the nearest two 180° apart) [MgF₆ octahedron, uneven bonds]", "F1": "2 Mg at 2.18 Å (180° apart) and 4 Cs at 3.09 Å", "F2": "1 Mg at 1.88 Å, 1 K at 2.49 Å and 4 Cs at 3.10 Å"}, "shortest_distances_of_other_pairs_Å": {"Cs–K": 3.78, "Cs–Mg": 3.78}, "lowest_mixture_of_other_formulas": [{"formula": "Cs4Mg3F10", "space_group": "Cmce", "share_of_atoms": 0.34, "formation_energy_eV_per_atom": -3.444, "structure_is_from": "the Materials Project"}, {"formula": "Cs7Mg4F15", "space_group": "P2_1/c", "share_of_atoms": 0.26, "formation_energy_eV_per_atom": -3.38, "structure_is_by_analogy": true}, {"formula": "KMgF3", "space_group": "Pm-3m", "share_of_atoms": 0.25, "formation_energy_eV_per_atom": -3.577, "structure_is_from": "the Materials Project"}, {"formula": "CsF2", "space_group": "I4/mmm", "share_of_atoms": 0.15, "formation_energy_eV_per_atom": -2.049, "structure_is_from": "Alexandria"}], "energy_above_that_mixture_meV_per_atom": 71}, "notes_on_the_results": {"notes": ["Through its 6 F, Mg shares corners with 4 Mg (Mg–F–Mg 180°). That count leaves out Cs and K.", "The magnetic order is undecided, since the lowest states are too close to rank with confidence.", "Its Fermi level lies less than 0.1 eV below a gap of about 8.2 eV, with 1 hole between them for every 20 atoms. A functional without exact exchange, or a high symmetry, can spread out a carrier that the real crystal traps."]}, "run_times": {"relaxation_and_ground_state": ["The learned potential PET-MAD, first guess at the structure, which DFT may not use (20 atoms): 16 s on 4 vCPUs (AMD EPYC).", "r²SCAN single point, 7 runs (20 atoms): from 15 s (3×3×3 k-mesh, spin-polarised) to 25 s (108 k-points, spin-polarised, light settings) on 4 vCPUs (Intel Xeon), summing to 2.2 min.", "r²SCAN single point, 6 runs (spin-polarised): from 5 s (20 atoms, 5×5×5 k-mesh, light settings) to 19 s (40 atoms, 54 k-points, light settings) on 16 vCPUs, summing to 76 s.", "r²SCAN relaxation (20 atoms, 5×5×5 k-mesh, spin-polarised, 4 steps): 11 s on 16 vCPUs (Intel Xeon).", "r²SCAN single point with band energies, 2 runs (20 atoms, 7×7×7 k-mesh, spin-polarised): 5 s (bands at 2 k-points) and 36 s (bands at 47 k-points) on 16 vCPUs.", "Together these used 44 vCPU-minutes."]}}